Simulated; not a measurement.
{"step": "cyclo[C(C(CH)(CH3))CHCHC(CH3)CHCH]* + O* → cyclo[C(C(C)(CH3))CHCHC(CH3)CHCH]* + OH*", "face": "Ru(0001)", "about": "Part of a network of reactions for the thermal atomic layer deposition of Ru on itself. The slab was cut from the crystal at rev-vdW-DF2's lattice (a = 2.711, c = 4.276 Å), and is 6.4 Å thick, with its lowest 50% of atoms held. In rev-vdW-DF2's tests of this slab with Cl, CO and an adatom, a finer k-mesh than the energies' moved an energy of adsorption by up to 0.01 eV (0.5%), a wider cell (where the site was the same) by 0.01 eV (0.6%), and more held layers by 0.07 eV (3.3%), where the percentages are of those energies' mean size.", "method": "Plane-wave PAW DFT in our DFT code. rev-vdW-DF2 made the structures and vibrations, from starts that learned potentials proposed, and r²SCAN+rVV10, optB88-vdW and RPBE are single points on those structures. optB88-vdW is close kin to rev-vdW-DF2, so their agreement shows little, and RPBE has no dispersion, so it binds large fragments too weakly. A star marks what is adsorbed. Each fragment is alone in its cell on a clean face, where a film that grows is crowded and rough. Energies are electronic, with no zero-point energy unless they say so. The slab is Ru100, with its lowest 50 atoms held, in a cell of 1.59 nm² by 25 Å, with a dipole correction. Its k-mesh is 2×2 shifted for structures and 3×3 shifted for energies, which are extrapolated from a Gaussian smearing of 0.2 eV. Each energy had a search for lower electronic states. rev-vdW-DF2's also tested for a magnet, and the other methods have spin only where it found one. Wavenumbers are with the slab held still, so by the reduced mass the stretch of a bond to one of its atoms is too low, by up to about half where that atom is much the lighter. Reactants and products are each at their lowest found, and apart, from runs that aren't among those timed here. Atoms count as bonded within 1.22 times the sum of their covalent radii plus 0.1 Å, and hollows of different stacking aren't told apart.", "search": "The learned potential PET-MAD began 18 scans and 40 guesses with the bonds half made, and refined the lowest, which it also tried at 24 other places. Another learned potential climbed from 32 copies of the lowest tops. DFT tried 2 of the lowest paths, and a lower one may exist. Moves between sites and conformers are taken to be faster than the step. One calculator jumped between all these structures, which is the likely cause of any warning on its trajectory's energy.", "known_errors": ["Against 15 barriers of small molecules on Ru, Rh, Ir and NiAl, derived from measurements (three are those of functionals that match molecular beams, one of them RPBE), the mean absolute error was 0.41 eV (46% of the mean size) in rev-vdW-DF2, 0.50 (55%) in r²SCAN+rVV10, 0.35 (39%) in optB88-vdW and 0.16 (18%) in RPBE. On average rev-vdW-DF2 put the 7 from the gas 0.56 eV (77%) too low, the 5 splittings on the surface 0.29 eV (31%) too low and the 3 recombinations 0.28 eV (22%) too high. In rev-vdW-DF2, 29 differences between them of over 0.2 eV (0.87 on average) were 58% off, and 86% had the right sign. So rev-vdW-DF2 missed our pass mark (0.2 eV and 25%, with differences under 50% off and 85% right in sign). RPBE met it. Trends between faces are barely tested. No measured case had a halogen, a precursor or a large ligand, or was on Mo or a silicide.", "A random 162 steps were searched again on PET-MAD alone, about three times as hard and from another seed. In rev-vdW-DF2 its top was over 0.1 eV lower (about 14% of a typical barrier) in 24, and that much higher in 11. Only 10 of the lower ones were converged saddles that lead to the products, and those were at most 0.5 eV lower.", "As a test of the program alone, VASP made r²SCAN+rVV10 single points on the same structures for 1099 steps of smaller fragments without spin. Its barriers differed from our DFT code's by a mean 0.004 eV (0.6% of their mean size), and by at most 0.03."], "outcome": "The top is a saddle that was converged on DFT's forces, with a negative curvature along its mode. DFT relaxations from its two sides gave the structures before and after it. Those could stop at 0.05 eV/Å, so either may be a shelf and no true minimum.", "top_above_the_reactants_eV": {"rev-vdW-DF2": 1.5, "r²SCAN+rVV10": 1.63, "optB88-vdW": 1.54, "RPBE": 1.48, "range": "0.15 eV, 10% of their mean size (0.13 eV without RPBE)"}, "reaction_energy_eV": {"rev-vdW-DF2": 0.5, "r²SCAN+rVV10": 0.54, "optB88-vdW": 0.5, "RPBE": 0.44, "range": "0.10 eV, 20% of their mean size (0.04 eV without RPBE)", "signs": "agree"}, "rates": {"about": "By transition-state theory, at kT/h over the highest in free energy of the top and the two sides, with no tunnelling, diffusion or count of equivalent paths. Where two fragments meet, a constant is per site, and is to be multiplied by both coverages. The adsorbate's atoms vibrate harmonically on a rigid slab, with imaginary modes and those under 50 cm⁻¹ raised to that, which understates the entropy of what is loosely bound.", "°C": [200, 300, 400], "forward": {"rev-vdW-DF2_zero_point_change_to_the_top_eV": -0.13, "rev-vdW-DF2_prefactor_over_the_top_at_300_°C_per_s": "1.4e+13", "log10_rate_constant_per_s": {"rev-vdW-DF2": [-1.5, 1.1, 3.0], "r²SCAN+rVV10": [-2.8, 0.0, 2.0], "optB88-vdW": [-1.9, 0.8, 2.7], "RPBE": [-1.2, 1.4, 3.2], "range": [1.6, 1.4, 1.2], "range_without_RPBE": [1.3, 1.1, 1.0]}}, "backward": {"rev-vdW-DF2_zero_point_change_to_the_top_eV": -0.14, "rev-vdW-DF2_prefactor_over_the_top_at_300_°C_per_s": "4.3e+12", "log10_rate_constant_per_s": {"rev-vdW-DF2": [3.4, 5.0, 6.2], "r²SCAN+rVV10": [2.5, 4.3, 5.5], "optB88-vdW": [3.0, 4.7, 5.9], "RPBE": [3.0, 4.7, 5.9], "range": [0.9, 0.7, 0.7], "range_without_RPBE": [0.9, 0.7, 0.7]}}}, "in_rev-vdW-DF2": {"apart": {"cyclo[C(C(CH)(CH3))CHCHC(CH3)CHCH]*": "C to 3 Ru; C to 1 Ru (×5)", "O*": "O to 3 Ru", "cyclo[C(C(C)(CH3))CHCHC(CH3)CHCH]*": "C to 3 Ru; C to 1 Ru (×7)", "OH*": "O to 3 Ru"}, "along_the_path": {"before": {"eV_against_the_top_on_the_structures_mesh": -1.17, "parting_C1–H2_Å": 1.11, "forming_H2–O22_Å": 2.32, "bonded": "C to 3 Ru; C to 1 Ru (×7); O to 3 Ru"}, "top": {"eV_against_the_top_on_the_structures_mesh": 0.0, "parting_C1–H2_Å": 1.5, "forming_H2–O22_Å": 1.27, "bonded": "C to 3 Ru; H to 1 Ru; C to 1 Ru (×7); O to 3 Ru"}, "after": {"eV_against_the_top_on_the_structures_mesh": -0.85, "parting_C1–H2_Å": 4.17, "forming_H2–O22_Å": 0.97, "bonded": "C to 3 Ru; C to 1 Ru (×7); O to 3 Ru"}}, "at_the_top": {"bonds_to_the_slab_Å": {"C1–Ru(s)": [2.03, 2.14, 2.15], "H2–Ru(s)": [1.95], "C3–Ru(s)": [2.17], "C8–Ru(s)": [2.48], "C9–Ru(s)": [2.14], "C11–Ru(s)": [2.48], "C13–Ru(s)": [2.2], "C18–Ru(s)": [2.34], "C20–Ru(s)": [2.2], "O22–Ru(s)": [2.05, 2.16, 2.17]}, "own_bonds_Å": {"C1–C3": 1.45, "C3–C4": 1.51, "C3–C8": 1.47, "C8–C9": 1.45, "C9–C11": 1.44, "C11–C13": 1.45, "C13–C14": 1.51, "C13–C18": 1.46, "C8–C20": 1.46, "C18–C20": 1.43}, "bader_charge_e": -1.43, "bader_charges_e": {"C1": -0.58, "C3": -0.07, "C4": 0.03, "C8": -0.06, "C9": -0.12, "C11": -0.11, "C13": -0.07, "C14": 0.03, "C18": -0.11, "C20": -0.11, "O22": -0.94}, "work_function_eV": {"clean": 5.29, "with_it": 4.44}, "d_band_centre_of_the_bonded_atoms_when_clean_eV": -1.46, "largest_move_of_a_slab_atom_Å": 0.12, "wavenumbers_cm-1": "1590i 66 97 130 169 191 198 240 245 256 271 286 303 324 353 396 409 439 476 490 517 535 572 591 638 682 741 769 788 828 856 877 918 938 955 996 1001 1015 1053 1110 1124 1205 1228 1247 1281 1325 1351 1353 1361 1374 1385 1414 1418 1423 1427 1432 2894 2914 2956 2978 2981 2990 3007 3020 3059 3074", "structure_Å": "C1 0.00 0.00 1.42; H2 0.79 -1.23 1.78; C3 0.05 1.24 2.17; C4 1.17 1.53 3.14; H5 1.46 2.59 3.14; H6 2.07 0.95 2.87; H7 0.87 1.25 4.16; C8 -1.13 2.12 2.12; C9 -2.48 1.57 2.14; H10 -2.61 0.55 2.51; C11 -3.62 2.45 2.12; H12 -4.58 2.00 2.41; C13 -3.52 3.89 2.20; C14 -4.54 4.63 3.03; H15 -4.31 4.52 4.11; H16 -4.54 5.71 2.79; H17 -5.56 4.25 2.86; C18 -2.15 4.41 2.19; H19 -2.02 5.45 2.52; C20 -1.00 3.57 2.22; H21 -0.06 3.98 2.60; O22 1.34 -2.32 1.46; Ru(s) -1.32 -0.75 0.07; Ru(s) 0.16 1.64 0.05; Ru(s) 1.53 -0.68 0.06; Ru(s) -2.63 1.61 0.01; Ru(s) -3.94 3.99 0.05; Ru(s) -1.20 4.04 0.09; Ru(s) 0.08 -3.12 0.06; Ru(s) 2.84 -3.06 0.06"}}, "notes": ["Whatever has over nine atoms other than H is in a wider cell than the rest. Each energy is taken against its own cell's clean slab."], "run_times": ["a search for a fragment's poses with the learned potential PET-MAD (121 atoms): 798 s on 16 vCPUs (AMD EPYC).", "a search for a step's saddles with the learned potential PET-MAD (122 atoms): 2,438 s on 16 vCPUs (AMD EPYC).", "rev-vdW-DF2 search for a saddle and its ends in our DFT code, with the learned potential PET-MAD choosing the steps (122 atoms): 1,711 s on 16 vCPUs (AMD EPYC).", "rev-vdW-DF2 relaxation of a slab in our DFT code (100 atoms): 82 s on 16 vCPUs (AMD EPYC).", "rev-vdW-DF2 single point on a slab in our DFT code, with a search for lower electronic states, 3 runs (100 to 122 atoms): 47 to 1,217 s each on 16 vCPUs (AMD EPYC).", "r²SCAN+rVV10 single point on a slab in our DFT code, with a search for lower electronic states, 2 runs (100 to 122 atoms): 266 to 444 s each on 16 vCPUs (AMD EPYC).", "optB88-vdW single point on a slab in our DFT code, with a search for lower electronic states, 2 runs (100 to 122 atoms): 78 to 186 s each on 16 vCPUs (AMD EPYC).", "RPBE single point on a slab in our DFT code, with a search for lower electronic states, 2 runs (100 to 122 atoms): 54 to 115 s each on 16 vCPUs (AMD EPYC).", "searches for saddles and their ends with a learned potential, and not DFT (122 atoms): 9 s on one shared H100.", "rev-vdW-DF2 force constants of an adsorbate by finite differences in our DFT code, 4 runs (122 atoms): 1,406 to 1,793 s each on 16 vCPUs (AMD EPYC)."]}